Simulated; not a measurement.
{"material": "amorphous Be₂Nb₂O₇ on Si", "family": "amorphous insulators on silicon, germanium and other cubic channels", "design": {"channel": "Si", "host": "Nb", "guest": "Be", "share": 0.5, "nitrogen": 0}, "what": "one periodic stack of amorphous Be₂Nb₂O₇ and Si(001), with two interfaces", "formula": "Be22Nb22O93Si88", "method": "A stack is periodic, with two abrupt interfaces on Si(001), and has no native oxide, interlayer, hydrogen or fixed charge. The insulator has just enough extra anions to take the electrons of the faces' cut bonds. The insulator was melted and quenched between the faces by the learned potential PET-MAD, with every mass set to 25 u, under restraints that keep the channel whole, its back bonds free of anions, the anions apart and the film unpolarised. Then r²SCAN relaxed it for up to about eight steps at one k-point, with the channel's inner planes held, and lined up the two sides by the potentials at their atoms. The insulator's edges are medians over 6 cells of the glass alone, which PET-MAD quenched and r²SCAN relaxed. They are from PBE0 with 1/ε∞ of exact exchange, in one snapshot of PET-MAD's zero-point and 300 K vibrations. The channel's edges are HSE06's at r²SCAN's lattice, with the valence edge raised as spin–orbit coupling raises r²SCAN's. The code is our DFT code, but for the channel's lattice and spin–orbit shift and the glass's ε∞, which are VASP's.", "check_against_measurements": {"summary": "This method failed its check, against internal photoemission from one group on 12 channels and photoemission from seven groups on silicon. Between channels, a change in the insulator's conduction edge over the channel's valence edge was 0.68 eV off (root mean square), where 0.5 was allowed and predicting no change gives 0.70. A change of insulator was 0.69 eV off for electrons, against 0.64, and 0.87 for holes, against 0.92. Without silica, both were about twice as far off as predicting no change. Against internal photoemission, the conduction edges of insulators other than silica lay 0.5 eV too low on silicon, on average, and 0.5 eV too high on germanium. Barriers for holes were 0.7 eV too high on average, and Al₂O₃'s and HfO₂'s on silicon 0.9 to 2.3 eV too high. Nine of the alloy channels weren't compared, SiGe among them. The channel's gap, which the barrier for electrons subtracts, is unchecked, as are the density, the permittivity and the bonds.", "properties": {}}, "caveats": ["The potential feels no long-range field, and it sets where the ions near the interface end up, and so the interface's dipole. Melting eight pairs again in r²SCAN moved their mean barriers by up to 0.7 eV, and the standard errors leave that out.", "A stack has a gap if r²SCAN gives it over 0.3 eV at its one k-point. The others are averaged in, and the mean is unsound if they are the majority.", "By our own rule, a cell is partly crystallised if its cations' strongest Bragg peak is over half a perfect crystal's. Glassy ones have 0.15 to 0.4 of it, and some lie between.", "The hybrid's gaps of these glasses can miss those of real films by about 2 eV either way. Silica's is 9.9 eV against a measured 8.9 (Afanas'ev and Stesmans, 2000)."], "this_stack": {"electron_barrier_ev": 0.394, "hole_barrier_ev": 4.046, "r2scan_gap_at_one_k_point_ev": 0.513}, "mean_of_all_stacks": {"electron_barrier_ev": null, "hole_barrier_ev": null, "percent_with_a_gap": 30.0}, "partly_crystallised": false, "strongest_bragg_peak_of_the_cations": 0.181, "mean_atom_of_the_channel_faces": {"bonds_to_insulator_anions": 2.0, "bonds_to_insulator_cations": 0.0, "bonds_along_the_face": 0.0, "share_with_under_four_bonds": 0.0}, "largest_force_left_ev_angstrom": 0.213, "quench_ps": 14.7, "structure_from_learned_potential": {"lattice_angstrom": [[10.88, 0.0, 0.0], [0.0, 10.88, 0.0], [0.0, 0.0, 30.56]], "sites_fractional": [["Si", 0.0277, 0.0315, 0.4466], ["Si", 0.2399, 0.236, 0.4464], ["Si", 0.0162, 0.5195, 0.4479], ["Si", 0.2229, 0.7268, 0.4488], ["Si", 0.5374, 0.0088, 0.4412], ["Si", 0.7512, 0.2138, 0.4469], ["Si", 0.523, 0.5218, 0.4524], ["Si", 0.7202, 0.7369, 0.4431], ["Si", 0.1271, 0.3776, 0.4027], ["Si", 0.3826, 0.1238, 0.4036], ["Si", 0.1234, 0.8738, 0.4038], ["Si", 0.3739, 0.6213, 0.4052], ["Si", 0.6319, 0.3718, 0.4083], ["Si", 0.886, 0.1233, 0.3974], ["Si", 0.6246, 0.869, 0.3936], ["Si", 0.8744, 0.6277, 0.4036], ["Si", 0.0039, 0.256, 0.3555], ["Si", 0.2527, 0.9981, 0.3585], ["Si", 0.9978, 0.7528, 0.3575], ["Si", 0.2525, 0.5001, 0.3575], ["Si", 0.5043, 0.2534, 0.3589], ["Si", 0.7546, 0.0003, 0.3545], ["Si", 0.491, 0.744, 0.3555], ["Si", 0.7509, 0.4972, 0.3591], ["Si", 0.125, 0.125, 0.3115], ["Si", 0.375, 0.375, 0.3115], ["Si", 0.125, 0.625, 0.3115], ["Si", 0.375, 0.875, 0.3115], ["Si", 0.625, 0.125, 0.3115], ["Si", 0.875, 0.375, 0.3115], ["Si", 0.625, 0.625, 0.3115], ["Si", 0.875, 0.875, 0.3115], ["Si", 0.0, 0.0, 0.267], ["Si", 0.25, 0.25, 0.267], ["Si", 0.0, 0.5, 0.267], ["Si", 0.25, 0.75, 0.267], ["Si", 0.5, 0.0, 0.267], ["Si", 0.75, 0.25, 0.267], ["Si", 0.5, 0.5, 0.267], ["Si", 0.75, 0.75, 0.267], ["Si", 0.125, 0.375, 0.2225], ["Si", 0.375, 0.125, 0.2225], ["Si", 0.125, 0.875, 0.2225], ["Si", 0.375, 0.625, 0.2225], ["Si", 0.625, 0.375, 0.2225], ["Si", 0.875, 0.125, 0.2225], ["Si", 0.625, 0.875, 0.2225], ["Si", 0.875, 0.625, 0.2225], ["Si", 0.0, 0.25, 0.178], ["Si", 0.25, 0.0, 0.178], ["Si", 0.0, 0.75, 0.178], ["Si", 0.25, 0.5, 0.178], ["Si", 0.5, 0.25, 0.178], ["Si", 0.75, 0.0, 0.178], ["Si", 0.5, 0.75, 0.178], ["Si", 0.75, 0.5, 0.178], ["Si", 0.125, 0.125, 0.1335], ["Si", 0.375, 0.375, 0.1335], ["Si", 0.125, 0.625, 0.1335], ["Si", 0.375, 0.875, 0.1335], ["Si", 0.625, 0.125, 0.1335], ["Si", 0.875, 0.375, 0.1335], ["Si", 0.625, 0.625, 0.1335], ["Si", 0.875, 0.875, 0.1335], ["Si", 0.9962, 0.0028, 0.0885], ["Si", 0.244, 0.256, 0.088], ["Si", 0.9968, 0.5044, 0.0885], ["Si", 0.2469, 0.7526, 0.0868], ["Si", 0.4935, 0.0054, 0.0879], ["Si", 0.7433, 0.2553, 0.0869], ["Si", 0.4999, 0.4999, 0.0876], ["Si", 0.7441, 0.7547, 0.0925], ["Si", 0.1188, 0.3842, 0.0418], ["Si", 0.3667, 0.1307, 0.0426], ["Si", 0.1157, 0.8756, 0.0421], ["Si", 0.3763, 0.6278, 0.0433], ["Si", 0.6189, 0.376, 0.0383], ["Si", 0.8693, 0.1299, 0.044], ["Si", 0.6173, 0.8708, 0.0478], ["Si", 0.8668, 0.635, 0.0485], ["Si", 0.0103, 0.2384, 0.9987], ["Si", 0.2156, 0.0271, 0.0004], ["Si", 0.9592, 0.7757, 0.0001], ["Si", 0.2639, 0.494, 0.9981], ["Si", 0.46, 0.2755, 0.9943], ["Si", 0.7554, 0.9798, 0.0058], ["Si", 0.5222, 0.7313, 0.9986], ["Si", 0.7351, 0.5307, 0.0012], ["O", 0.5989, 0.5764, 0.7224], ["O", 0.5208, 0.3072, 0.5718], ["O", 0.8256, 0.5048, 0.9583], ["O", 0.4736, 0.7926, 0.955], ["Nb", 0.2713, 0.6395, 0.6175], ["Be", 0.4928, 0.9013, 0.8424], ["Be", 0.4912, 0.8383, 0.9095], ["Be", 0.4589, 0.0028, 0.5293], ["O", 0.9839, 0.3848, 0.7107], ["O", 0.3181, 0.1228, 0.7508], ["O", 0.5127, 0.2732, 0.7932], ["Nb", 0.2401, 0.992, 0.8906], ["Nb", 0.5342, 0.7018, 0.7661], ["O", 0.2553, 0.7668, 0.666], ["O", 0.1304, 0.3146, 0.8778], ["O", 0.1211, 0.6201, 0.4632], ["Nb", 0.5375, 0.4907, 0.6746], ["Be", 0.5799, 0.1479, 0.82], ["O", 0.7578, 0.8358, 0.4814], ["O", 0.8611, 0.8858, 0.9863], ["O", 0.7239, 0.2937, 0.9463], ["O", 0.106, 0.1504, 0.6816], ["O", 0.9142, 0.647, 0.7141], ["O", 0.9836, 0.5719, 0.8899], ["O", 0.8204, 0.0988, 0.8967], ["Nb", 0.2475, 0.6018, 0.794], ["O", 0.0452, 0.0551, 0.8915], ["O", 0.8474, 0.4454, 0.7905], ["O", 0.0956, 0.3329, 0.6364], ["O", 0.8256, 0.9175, 0.6788], ["Be", 0.8901, 0.8073, 0.8241], ["O", 0.3005, 0.2945, 0.4903], ["O", 0.7733, 0.6981, 0.6301], ["O", 0.657, 0.4747, 0.8423], ["O", 0.3291, 0.416, 0.7905], ["O", 0.3985, 0.0279, 0.6352], ["O", 0.9541, 0.4487, 0.5815], ["O", 0.9558, 0.0121, 0.4914], ["O", 0.1476, 0.8084, 0.8982], ["Nb", 0.8626, 0.377, 0.5384], ["O", 0.5431, 0.0468, 0.7184], ["O", 0.5832, 0.8422, 0.6412], ["Be", 0.2893, 0.838, 0.5359], ["O", 0.3265, 0.6509, 0.742], ["O", 0.3583, 0.3835, 0.9837], ["O", 0.4595, 0.351, 0.7008], ["O", 0.1416, 0.7424, 0.7912], ["Nb", 0.6727, 0.1537, 0.9215], ["O", 0.3436, 0.9631, 0.5515], ["O", 0.6235, 0.6327, 0.4619], ["O", 0.2117, 0.5687, 0.9554], ["O", 0.4285, 0.3694, 0.8796], ["O", 0.5155, 0.9368, 0.4883], ["Nb", 0.3646, 0.2962, 0.7487], ["O", 0.6692, 0.0288, 0.9654], ["O", 0.468, 0.4675, 0.4984], ["O", 0.6749, 0.753, 0.7851], ["Be", 0.0922, 0.3061, 0.6871], ["O", 0.2536, 0.976, 0.9528], ["O", 0.4962, 0.0305, 0.8117], ["O", 0.2593, 0.7494, 0.5741], ["O", 0.9532, 0.2026, 0.8218], ["O", 0.9346, 0.9161, 0.7919], ["Nb", 0.9552, 0.5069, 0.7495], ["O", 0.3218, 0.4985, 0.5739], ["O", 0.9462, 0.4565, 0.4893], ["O", 0.9616, 0.2853, 0.9505], ["Nb", 0.4973, 0.422, 0.8303], ["Be", 0.6091, 0.1832, 0.5777], ["Be", 0.6714, 0.7773, 0.6104], ["O", 0.6427, 0.4419, 0.6328], ["Be", 0.1273, 0.8301, 0.6646], ["O", 0.255, 0.2533, 0.5725], ["O", 0.6642, 0.8272, 0.5633], ["O", 0.7696, 0.6551, 0.8923], ["Be", 0.0519, 0.4543, 0.6161], ["O", 0.2691, 0.8965, 0.7394], ["O", 0.0254, 0.7859, 0.6324], ["Nb", 0.8736, 0.0915, 0.7867], ["Nb", 0.4297, 0.9714, 0.7582], ["O", 0.9809, 0.701, 0.9548], ["O", 0.9932, 0.2087, 0.5514], ["O", 0.3859, 0.899, 0.8807], ["O", 0.4243, 0.5901, 0.6479], ["O", 0.1662, 0.0333, 0.6051], ["O", 0.5705, 0.0743, 0.5467], ["O", 0.5996, 0.8488, 0.8765], ["O", 0.6535, 0.0992, 0.4584], ["Nb", 0.1221, 0.9128, 0.7755], ["Be", 0.3265, 0.7741, 0.712], ["O", 0.7198, 0.4589, 0.5453], ["O", 0.8119, 0.0425, 0.5557], ["Nb", 0.551, 0.9992, 0.657], ["Be", 0.434, 0.2257, 0.897], ["Be", 0.8833, 0.6192, 0.9283], ["O", 0.1094, 0.5078, 0.7771], ["O", 0.054, 0.8964, 0.7023], ["Be", 0.9095, 0.1143, 0.5223], ["O", 0.3177, 0.1381, 0.8875], ["Be", 0.8421, 0.3731, 0.9358], ["Be", 0.3043, 0.0059, 0.5974], ["O", 0.1153, 0.1351, 0.9893], ["O", 0.129, 0.5631, 0.6309], ["Nb", 0.829, 0.5341, 0.8493], ["O", 0.6294, 0.6298, 0.9862], ["O", 0.2784, 0.7961, 0.4897], ["O", 0.4736, 0.8207, 0.72], ["O", 0.9167, 0.1164, 0.6325], ["Nb", 0.1363, 0.646, 0.9053], ["O", 0.8235, 0.2309, 0.494], ["O", 0.1375, 0.1311, 0.458], ["O", 0.8951, 0.6651, 0.8155], ["O", 0.0672, 0.0803, 0.7556], ["Nb", 0.1106, 0.1915, 0.597], ["Be", 0.7954, 0.1321, 0.6023], ["Nb", 0.696, 0.9471, 0.5253], ["O", 0.2374, 0.5987, 0.8579], ["Be", 0.1732, 0.151, 0.7292], ["Nb", 0.9566, 0.0497, 0.6872], ["O", 0.4387, 0.827, 0.8], ["Be", 0.9117, 0.9877, 0.8878], ["O", 0.4908, 0.212, 0.9472], ["O", 0.2076, 0.3044, 0.7236], ["O", 0.1932, 0.9719, 0.8244], ["Nb", 0.9965, 0.2355, 0.8834], ["Nb", 0.8899, 0.7619, 0.6665], ["O", 0.5673, 0.1769, 0.872], ["O", 0.8535, 0.8681, 0.8687], ["Be", 0.7304, 0.7954, 0.8804], ["O", 0.7469, 0.259, 0.5804], ["O", 0.6545, 0.1033, 0.6251], ["O", 0.4553, 0.5906, 0.8108], ["O", 0.8491, 0.1305, 0.7263], ["O", 0.7185, 0.1125, 0.8044], ["Be", 0.6575, 0.3818, 0.5848], ["O", 0.8666, 0.3757, 0.8821], ["Nb", 0.3788, 0.3687, 0.542]]}, "structure_after_r2scan": {"lattice_angstrom": [[10.88, 0.0, 0.0], [0.0, 10.88, 0.0], [0.0, 0.0, 30.56]], "sites_fractional": [["Si", 0.0278, 0.0316, 0.4449], ["Si", 0.2401, 0.2336, 0.444], ["Si", 0.0189, 0.5182, 0.4462], ["Si", 0.2243, 0.725, 0.4481], ["Si", 0.5351, 0.0077, 0.4394], ["Si", 0.747, 0.2126, 0.4446], ["Si", 0.525, 0.5258, 0.4482], ["Si", 0.7225, 0.7372, 0.4407], ["Si", 0.1273, 0.3761, 0.4018], ["Si", 0.3815, 0.1222, 0.4021], ["Si", 0.1243, 0.8728, 0.404], ["Si", 0.3738, 0.6232, 0.4039], ["Si", 0.6314, 0.3718, 0.407], ["Si", 0.8859, 0.1234, 0.3967], ["Si", 0.6251, 0.8691, 0.3925], ["Si", 0.8769, 0.6275, 0.403], ["Si", 0.0036, 0.2557, 0.3548], ["Si", 0.2513, 0.9967, 0.3577], ["Si", 0.9993, 0.753, 0.357], ["Si", 0.2523, 0.5, 0.3568], ["Si", 0.504, 0.2528, 0.358], ["Si", 0.7549, 0.0009, 0.3538], ["Si", 0.4914, 0.7442, 0.3545], ["Si", 0.7516, 0.4982, 0.3584], ["Si", 0.125, 0.125, 0.3115], ["Si", 0.375, 0.375, 0.3115], ["Si", 0.125, 0.625, 0.3115], ["Si", 0.375, 0.875, 0.3115], ["Si", 0.625, 0.125, 0.3115], ["Si", 0.875, 0.375, 0.3115], ["Si", 0.625, 0.625, 0.3115], ["Si", 0.875, 0.875, 0.3115], ["Si", 0.0, 0.0, 0.267], ["Si", 0.25, 0.25, 0.267], ["Si", 0.0, 0.5, 0.267], ["Si", 0.25, 0.75, 0.267], ["Si", 0.5, 0.0, 0.267], ["Si", 0.75, 0.25, 0.267], ["Si", 0.5, 0.5, 0.267], ["Si", 0.75, 0.75, 0.267], ["Si", 0.125, 0.375, 0.2225], ["Si", 0.375, 0.125, 0.2225], ["Si", 0.125, 0.875, 0.2225], ["Si", 0.375, 0.625, 0.2225], ["Si", 0.625, 0.375, 0.2225], ["Si", 0.875, 0.125, 0.2225], ["Si", 0.625, 0.875, 0.2225], ["Si", 0.875, 0.625, 0.2225], ["Si", 0.0, 0.25, 0.178], ["Si", 0.25, 0.0, 0.178], ["Si", 0.0, 0.75, 0.178], ["Si", 0.25, 0.5, 0.178], ["Si", 0.5, 0.25, 0.178], ["Si", 0.75, 0.0, 0.178], ["Si", 0.5, 0.75, 0.178], ["Si", 0.75, 0.5, 0.178], ["Si", 0.125, 0.125, 0.1335], ["Si", 0.375, 0.375, 0.1335], ["Si", 0.125, 0.625, 0.1335], ["Si", 0.375, 0.875, 0.1335], ["Si", 0.625, 0.125, 0.1335], ["Si", 0.875, 0.375, 0.1335], ["Si", 0.625, 0.625, 0.1335], ["Si", 0.875, 0.875, 0.1335], ["Si", 0.9981, 0.0005, 0.0886], ["Si", 0.2468, 0.2535, 0.0883], ["Si", 0.9998, 0.5019, 0.0888], ["Si", 0.2496, 0.7502, 0.0872], ["Si", 0.4966, 0.0027, 0.0883], ["Si", 0.7464, 0.2522, 0.087], ["Si", 0.5028, 0.4975, 0.0877], ["Si", 0.7466, 0.7524, 0.0925], ["Si", 0.1224, 0.3814, 0.0421], ["Si", 0.3716, 0.1286, 0.0429], ["Si", 0.1189, 0.873, 0.0423], ["Si", 0.3803, 0.6261, 0.0435], ["Si", 0.6237, 0.3733, 0.0385], ["Si", 0.8723, 0.1268, 0.0433], ["Si", 0.6203, 0.8686, 0.0477], ["Si", 0.8711, 0.6324, 0.0489], ["Si", 0.0174, 0.2336, 0.9996], ["Si", 0.2205, 0.0252, 0.0022], ["Si", 0.9631, 0.7726, 0.0007], ["Si", 0.2708, 0.4885, 0.9998], ["Si", 0.4656, 0.2727, 0.9952], ["Si", 0.7604, 0.9746, 0.0058], ["Si", 0.5284, 0.7267, 0.9992], ["Si", 0.74, 0.5283, 0.0021], ["O", 0.5957, 0.5667, 0.7208], ["O", 0.5174, 0.3124, 0.5658], ["O", 0.8317, 0.4996, 0.9593], ["O", 0.4787, 0.7854, 0.955], ["Nb", 0.2682, 0.6367, 0.6167], ["Be", 0.5018, 0.894, 0.8432], ["Be", 0.5009, 0.8318, 0.9102], ["Be", 0.4533, 0.0017, 0.5278], ["O", 0.9826, 0.3775, 0.713], ["O", 0.3219, 0.1143, 0.7533], ["O", 0.5177, 0.2657, 0.7934], ["Nb", 0.2509, 0.9847, 0.8935], ["Nb", 0.5358, 0.6903, 0.7665], ["O", 0.2514, 0.7568, 0.6686], ["O", 0.1352, 0.3052, 0.876], ["O", 0.124, 0.6167, 0.4625], ["Nb", 0.5325, 0.4818, 0.6735], ["Be", 0.5865, 0.141, 0.8204], ["O", 0.7566, 0.8353, 0.4802], ["O", 0.8641, 0.8802, 0.9848], ["O", 0.7326, 0.2872, 0.9477], ["O", 0.0924, 0.1408, 0.6906], ["O", 0.9101, 0.6359, 0.714], ["O", 0.9897, 0.5638, 0.8914], ["O", 0.8266, 0.0909, 0.8975], ["Nb", 0.2483, 0.5927, 0.796], ["O", 0.053, 0.0475, 0.892], ["O", 0.8491, 0.4381, 0.7923], ["O", 0.0956, 0.3193, 0.6396], ["O", 0.8195, 0.9034, 0.6796], ["Be", 0.8998, 0.7971, 0.827], ["O", 0.3071, 0.2938, 0.487], ["O", 0.7687, 0.6906, 0.6273], ["O", 0.6609, 0.4678, 0.8448], ["O", 0.3326, 0.4065, 0.792], ["O", 0.4021, 0.0271, 0.6337], ["O", 0.9648, 0.4267, 0.5815], ["O", 0.9533, 0.0097, 0.4893], ["O", 0.1595, 0.8027, 0.9006], ["Nb", 0.8687, 0.3712, 0.5358], ["O", 0.5428, 0.0347, 0.7188], ["O", 0.5754, 0.8285, 0.6402], ["Be", 0.2837, 0.8368, 0.5361], ["O", 0.3279, 0.6428, 0.7439], ["O", 0.3649, 0.3803, 0.983], ["O", 0.4541, 0.3433, 0.7006], ["O", 0.1429, 0.7324, 0.7918], ["Nb", 0.6792, 0.1495, 0.9224], ["O", 0.3386, 0.9625, 0.5508], ["O", 0.6259, 0.6338, 0.4599], ["O", 0.2188, 0.5625, 0.9564], ["O", 0.4301, 0.3637, 0.8806], ["O", 0.5118, 0.9362, 0.4869], ["Nb", 0.3656, 0.2874, 0.7501], ["O", 0.6735, 0.0226, 0.965], ["O", 0.4669, 0.4774, 0.495], ["O", 0.6786, 0.7406, 0.7834], ["Be", 0.0893, 0.2935, 0.6908], ["O", 0.2634, 0.971, 0.9549], ["O", 0.5043, 0.0222, 0.8122], ["O", 0.2503, 0.7535, 0.5759], ["O", 0.9498, 0.199, 0.8239], ["O", 0.9417, 0.907, 0.7952], ["Nb", 0.9555, 0.5005, 0.7514], ["O", 0.3246, 0.509, 0.5712], ["O", 0.9502, 0.4547, 0.4888], ["O", 0.9698, 0.2815, 0.9508], ["Nb", 0.5027, 0.412, 0.8317], ["Be", 0.6039, 0.1936, 0.5668], ["Be", 0.6649, 0.7698, 0.6083], ["O", 0.6399, 0.4327, 0.6323], ["Be", 0.1235, 0.8184, 0.6683], ["O", 0.2424, 0.2731, 0.5673], ["O", 0.655, 0.8216, 0.5617], ["O", 0.7758, 0.6479, 0.8936], ["Be", 0.0545, 0.4422, 0.6185], ["O", 0.2717, 0.8884, 0.7411], ["O", 0.0219, 0.777, 0.6353], ["Nb", 0.8815, 0.0817, 0.7886], ["Nb", 0.4333, 0.9622, 0.7594], ["O", 0.9887, 0.6967, 0.9553], ["O", 0.984, 0.2044, 0.5472], ["O", 0.3974, 0.8947, 0.8818], ["O", 0.4206, 0.5835, 0.6474], ["O", 0.1701, 0.0513, 0.6046], ["O", 0.564, 0.0723, 0.5461], ["O", 0.6087, 0.8401, 0.8767], ["O", 0.6487, 0.0998, 0.4571], ["Nb", 0.1287, 0.9077, 0.7792], ["Be", 0.3268, 0.7648, 0.7136], ["O", 0.7284, 0.4559, 0.5462], ["O", 0.8051, 0.0375, 0.5533], ["Nb", 0.5523, 0.9873, 0.6567], ["Be", 0.4413, 0.2203, 0.8983], ["Be", 0.8919, 0.6117, 0.93], ["O", 0.1119, 0.4982, 0.7777], ["O", 0.0549, 0.8977, 0.7033], ["Be", 0.9013, 0.1088, 0.5194], ["O", 0.3256, 0.1322, 0.8887], ["Be", 0.8498, 0.3677, 0.9374], ["Be", 0.3056, 0.0098, 0.5969], ["O", 0.1212, 0.1311, 0.9875], ["O", 0.1293, 0.5544, 0.6301], ["Nb", 0.8336, 0.5255, 0.8517], ["O", 0.6358, 0.6264, 0.9855], ["O", 0.2776, 0.7905, 0.4905], ["O", 0.4739, 0.8106, 0.7209], ["O", 0.9145, 0.1081, 0.6291], ["Nb", 0.1408, 0.641, 0.9082], ["O", 0.8168, 0.2309, 0.4923], ["O", 0.1379, 0.1306, 0.458], ["O", 0.9009, 0.6562, 0.8167], ["O", 0.0807, 0.0755, 0.7668], ["Nb", 0.107, 0.2017, 0.5916], ["Be", 0.7874, 0.1224, 0.6005], ["Nb", 0.689, 0.9409, 0.5236], ["O", 0.2384, 0.592, 0.8589], ["Be", 0.171, 0.1446, 0.735], ["Nb", 0.9503, 0.039, 0.6832], ["O", 0.446, 0.8182, 0.8013], ["Be", 0.9185, 0.9802, 0.8906], ["O", 0.4989, 0.209, 0.9478], ["O", 0.2073, 0.2955, 0.7262], ["O", 0.2094, 0.9545, 0.8276], ["Nb", 0.0026, 0.2269, 0.885], ["Nb", 0.8816, 0.7482, 0.6663], ["O", 0.5746, 0.1747, 0.8719], ["O", 0.8632, 0.8589, 0.8714], ["Be", 0.739, 0.7883, 0.8826], ["O", 0.7363, 0.2495, 0.579], ["O", 0.6659, 0.0817, 0.6288], ["O", 0.4596, 0.5792, 0.8114], ["O", 0.8591, 0.1165, 0.7275], ["O", 0.7242, 0.1013, 0.8044], ["Be", 0.6619, 0.3799, 0.5842], ["O", 0.8717, 0.3691, 0.8832], ["Nb", 0.3782, 0.381, 0.5366]]}, "definitions": "The barrier for holes is the channel's valence edge less the insulator's, and that for electrons is the insulator's conduction edge less the channel's. By our own rule, the glass's valence edge passes over one filled level for every 20 anions, which in oxides usually puts it 0.2 to 0.7 eV under the highest, and with nitrogen can put it further. Its conduction edge passes over up to as many empty levels that are spread over fewer than ten atoms.", "notes_on_the_results": {"why_null": "Most of this design's stacks have no gap, so charge can cross their interfaces and pin the line-up. The mean barriers are left null, as are those of each stack with no gap."}, "run_times": ["r²SCAN and HSE06 on the channel's crystal in our DFT code (8 atoms): 26 s on 16 vCPUs (Intel Xeon).", "melt, quench and vibrations of the glass with PET-MAD, 6 runs (110 atoms): 2,568 to 3,094 s each on 4 vCPUs (AMD EPYC).", "r²SCAN relaxation of the glass in our DFT code, 6 runs (110 atoms): 156 to 408 s each on 16 vCPUs (AMD EPYC, Intel Xeon).", "levels of the glass in our DFT code, once with HSE06 and twice with dielectric-dependent PBE0, 6 runs (110 atoms): 236 to 438 s each on 16 vCPUs (AMD EPYC, Intel Xeon).", "melt and quench of the insulator on the channel with PET-MAD, 10 runs (225 atoms): 705 to 1,757 s each on 16 vCPUs (AMD EPYC, Intel Xeon).", "r²SCAN relaxation of the stack in our DFT code, 10 runs (225 atoms): 147 to 414 s each on 16 vCPUs (AMD EPYC, Intel Xeon)."]}